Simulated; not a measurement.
{"formula": "Cu6Au2Ge", "space_group": "P2/m", "property": "optical response and colour of a metal", "method": {"name": "r²SCAN", "program": "dft", "known_error": "In our tests on 21 metals, its reflectance near 633 nm missed the measured one by 4 percentage points in the median, but by 19 to 28 in copper, TiN and AuAl₂, and in an earlier test by 38 in VN."}, "notes": ["The spectrum is that of independent particles, without local fields or spin–orbit coupling. The free electrons' damping isn't calculated, but taken as 0.1 eV. The transitions between bands are smeared by 0.1 eV, and their lifetimes, which would smooth peaks and dips, are left out.", "A reflectance is a flat surface's at normal incidence, and the colour is that of its mirror reflection in daylight. They and ε are means over polarisations. The film is free-standing and has that mean ε, and the sunlight is AM1.5G. The sphere is far smaller than the wavelength, and a value for a range is a mean over photon energy.", "r²SCAN puts the filled d bands of Cu and Au too high, so any transitions from them begin too low, in a true metal by some tenths of an eV.", "The lowest plasmon is taken as the first energy at which ε₁ rises through zero with an ε₂ under 2, or under 5 if that zero is sharp. The strongest peak of energy loss can lie far higher. Over 8 eV ε₁ often grazes zero, so the plasmon can be many eV wide, and another zero could have counted. Its energy hasn't been tested against measurement."], "structure": {"cell": {"a": 6.279, "b": 2.714, "c": 7.386, "beta": 102.36}, "sites": [["Cu", "2m", 0.0062, 0, 0.6806], ["Cu", "2m", 0.382, 0, 0.2155], ["Cu", "2n", 0.3112, 0.5, 0.9086], ["Au", "2n", 0.2998, 0.5, 0.5439], ["Ge", "1a", 0, 0, 0]], "relaxed_in": "r²SCAN", "starting_structure": "a calculated one from the Alexandria database"}, "values": {"unscreened_plasma_energy_of_free_electrons_eV": 6.16, "least_unscreened_plasma_energy_over_polarisations_eV": 5.28, "polarisation_of_plasmon_and_onset": "in the direction in which the crystal conducts best", "lowest_plasmon_eV": 12.85, "interband_onset_eV": null, "reflectance_percent": {"450 nm": 61, "550 nm": 69, "633 nm": 72, "650 nm": 73}, "permittivity_at_633_nm": {"ε1": -15, "ε2": 15}, "interband_ε2": {"0.5 eV": 104, "0.75 eV": 78, "1 eV": 46, "1.25 eV": 34, "1.5 eV": 22, "2 eV": 14, "3 eV": 8.8, "5 eV": 5.7}, "plasmonic_quality_−ε1/ε2_at_633_nm": 0.98, "colour_CIELAB": {"L*": 86, "a*": 0, "b*": 7, "C*": 7}, "sunlight_absorbed_by_an_opaque_piece_percent": 25, "daylight_through_a_10_nm_film_percent": 28, "width_of_hyperbolic_range_eV": 0.0, "absorption_of_a_small_sphere_in_water_um2_per_um3": {"400 to 700 nm": 19, "700 to 1350 nm": 2.7}, "mean_interband_ε2_from_800_to_2500_nm": 53}, "ground_state": {"method": "r²SCAN", "program": "dft", "energy_above_hull_meV_per_atom": 92, "magnetic_order": "none"}, "notes_on_the_results": {"notes": ["The free electrons' plasma energy is 6.16 eV (6.8 along b, 6.3 nearly perpendicular to the bc plane and 5.3 at 5° from c). The plasmon is given for light polarised in the direction in which the crystal conducts best. That polarisation's ε₁ first rises through zero at 9.64 eV, but with an ε₂ of 2.5 that is too damped to count as a plasmon. With such a loss a zero counts only if its width is under a fifth of its energy, and this one's width is more than that energy. The lowest zero that is sharp, or has little loss, is the plasmon at 12.85 eV.", "For light polarised in the direction in which the crystal conducts best, the ε₂ of the transitions between bands is already over 1 at 0.3 eV, the lowest energy that is looked at, so no onset is given. A clear window, in which it stays under 1 just above the plasmon, is looked for only where the plasmon lies under 5 eV.", "At 633 nm, depending on the polarisation, the reflectance runs from 69 to 78%, a contrast of 9 points.", "The absorption of a small sphere of it in water has no strong, clear peak between 0.5 and 5 eV, but rises to 89 μm² per μm³ by 5 eV. The sphere's plasmon needs ε₁ near −3.5 and a small ε₂."]}, "run_times": {"this_property": ["r²SCAN single point with independent-particle optics (9 atoms, 440 k-points, 220-point k-mesh for the optics, 125 bands, k·p interpolation between the k-points): 2.1 min on 4 vCPUs (Intel Xeon)."]}}